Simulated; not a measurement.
{"formula": "InGa7", "space_group": "I4/mmm", "property": "relaxed structure and formation energy", "method": {"name": "r²SCAN", "program": "dft", "known_error": "On alloys and other crystals with few anions or none in our tests, it missed measured formation enthalpies by 0.05 eV per atom and volumes by 1.5% on average. Its competing phases and elements may have used any of our builds. Put on one zero, their energies agreed within 0.13 meV per atom in nine of ten, but about one magnetic run in fifty ended in another state."}, "notes": ["A learned potential took the relaxation's first steps, and DFT finished it. No distortion of lower symmetry was looked for, except any that an order of spins or orbitals brings, so the crystal may be unstable against one.", "The hull is built from a list of measured and predicted phases of these elements, in the same method. Most of those were relaxed by a learned potential and then loosely by DFT, which in a few left the potential's cell as it was.", "The states at the Fermi level are averaged over about 0.1 eV.", "A label such as Ga1 counts that element's sites, in the structure's order.", "The formation energy is relative to tetragonal In and α-Ga.", "Our list of phases has no other structure of this formula, so none was compared."], "structure": {"cell": {"a": 4.004, "c": 18.965}, "sites": [["In", "2a", 0, 0, 0], ["Ga", "2b", 0, 0, 0.5], ["Ga", "4e", 0, 0, 0.2493], ["Ga", "8g", 0, 0.5, 0.1316]], "relaxed_in": "r²SCAN", "before_relaxation": {"source": "a calculated one from the Alexandria database", "space_group": "I4/mmm", "cell": {"a": 4.118, "c": 18.676}, "sites": [["In", "2a", 0, 0, 0], ["Ga", "2b", 0, 0, 0.5], ["Ga", "4e", 0, 0, 0.25], ["Ga", "8g", 0, 0.5, 0.1301]]}}, "values": {"formation_energy_eV_per_atom": 0.141, "energy_above_hull_meV_per_atom": 141, "cohesive_energy_eV_per_atom": 2.64, "band_gap_eV": 0.0, "states_at_fermi_level_per_eV_per_atom": 0.34, "unenhanced_sommerfeld_coefficient_mJ_per_K2_per_mol_of_atoms": 0.81, "density_g_per_cm3": 6.59, "volume_Å3_per_atom": 19.0, "magnetic_order": "none", "dimensions_of_bonding": 3, "is_polar": false, "nearest_neighbours_Å": {"Ga–Ga": 2.83, "In–Ga": 2.83}, "neighbours": {"In": "12 Ga (4 at 2.83 and 8 at 3.20 Å) [distorted cuboctahedron]", "Ga1": "4 In at 2.83 Å and 8 Ga at 3.20 Å [distorted cuboctahedron]", "Ga2": "12 Ga (4 at 2.83, 4 at 3.00 and 4 at 3.02 Å) [cuboctahedron]", "Ga3": "10 Ga at 2.83 to 3.20 Å and 2 In at 3.20 Å [cuboctahedron]"}, "lowest_mixture_of_other_formulas": [{"formula": "Ga", "share_of_atoms": 0.875}, {"formula": "In", "share_of_atoms": 0.125}], "energy_above_that_mixture_meV_per_atom": 141}, "notes_on_the_results": {"notes": ["The relaxed crystal is itself among the listed phases, one from Alexandria.", "No moments survive from a start with parallel spins."]}, "run_times": {"relaxation_and_ground_state": ["The learned potential PET-MAD, first guess at the structure, which DFT may not use (8 atoms): 10 s on 4 vCPUs (AMD EPYC).", "r²SCAN single point, 3 runs (8 atoms): from 9 s (64 k-points, spin-polarised) to 15 s (243 k-points, spin-polarised, light settings) on 4 vCPUs (Intel Xeon), summing to 33 s.", "r²SCAN relaxation (8 atoms, 243 k-points, 8 steps): 21 s on 4 vCPUs (Intel Xeon).", "r²SCAN relaxation (8 atoms, 576 k-points, 11 steps): 19 s on 16 vCPUs (Intel Xeon).", "r²SCAN single point with band energies (8 atoms, 400 k-points, bands at 157 k-points): 6 s on 16 vCPUs (AMD EPYC).", "Together these used 11 vCPU-minutes."]}}